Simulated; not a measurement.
{"formula": "Y2Ir2ZnAl", "space_group": "Ibam", "property": "Bader charges", "method": {"name": "r²SCAN, with Bader's analysis of the density", "program": "our DFT code", "known_error": "In our tests on over 100 crystals, our DFT code's and VASP's mean charges of an element differed by 0.01 e in the median, and by about 0.3 e at most, in perchlorates, where our DFT code's match a calculation with all the electrons."}, "notes": ["A Bader charge is not an oxidation state: in a salt it's usually smaller, and in an alloy it also counts how the atoms share the space.", "Our own script averages the atoms' charges, and gives any maximum of the density on a bond between two like atoms of a non-metal or metalloid to those atoms.", "Electrons between the atoms, as in an electride, count as an atom's unless the density has a maximum there.", "The values leave out spin–orbit coupling."], "structure": {"cell": {"a": 5.711, "b": 14.11, "c": 5.751}, "sites": [["Y", "8j", 0.2361, 0.1719, 0], ["Ir", "8j", 0.2324, 0.3861, 0], ["Zn", "4a", 0, 0, 0.25], ["Al", "4b", 0.5, 0, 0.25]], "relaxed_in": "r²SCAN", "starting_structure": "a calculated one from the Alexandria database"}, "values": {"mean_charges_e": {"Y": 1.7, "Ir": -2.68, "Zn": 0.14, "Al": 1.83}, "mean_basin_volumes_Å3": {"Y": 15.5, "Ir": 32.1, "Zn": 13.8, "Al": 6.8}}, "ground_state": {"method": "r²SCAN", "program": "our DFT code", "energy_above_hull_meV_per_atom": 45, "magnetic_order": "none"}, "run_times": {"this_property": ["Our DFT code, r²SCAN single point with Bader charges (12 atoms, 432 k-points): 17 s on 16 vCPUs (AMD EPYC)."]}}